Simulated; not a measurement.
{"formula": "ScHfGe", "space_group": "P4/nmm", "property": "relaxed structure and formation energy", "method": {"name": "r²SCAN", "program": "dft", "known_error": "On alloys and other crystals with few anions or none in our tests, it missed measured formation enthalpies by 0.05 eV per atom and volumes by 1.5% on average. Its competing phases and elements may have used any of our builds. Put on one zero, their energies agreed within 0.13 meV per atom in nine of ten, but about one magnetic run in fifty ended in another state."}, "notes": ["A learned potential took the relaxation's first steps, and DFT finished it. No distortion of lower symmetry was looked for, except any that an order of spins or orbitals brings, so the crystal may be unstable against one.", "The values with spin–orbit coupling rest on a further run, with no atom moved. All the others leave it out.", "The hull is built from a list of measured and predicted phases of these elements, in the same method. Most of those were relaxed by a learned potential and then loosely by DFT, which in a few left the potential's cell as it was.", "In our tests the cohesive energies of 22 transition metals missed by 0.4 eV per atom on average, and a compound carries its elements' errors in proportion.", "The states at the Fermi level are averaged over about 0.1 eV.", "The formation energy is relative to hcp Sc (ferromagnetic in r²SCAN, unlike the real metal; the moments lower that metal by about 40 meV per Sc atom), hcp Hf and diamond Ge.", "Our list of phases has no other structure of this formula, so none was compared."], "structure": {"origin_choice": 2, "cell": {"a": 4.054, "c": 7.473}, "sites": [["Sc", "2c", 0.25, 0.25, 0.3456], ["Hf", "2a", 0.75, 0.25, 0], ["Ge", "2c", 0.25, 0.25, 0.7238]], "relaxed_in": "r²SCAN", "before_relaxation": {"source": "a calculated one from the Alexandria database", "space_group": "P4/nmm", "origin_choice": 2, "cell": {"a": 4.066, "c": 7.502}, "sites": [["Sc", "2c", 0.25, 0.25, 0.3462], ["Hf", "2a", 0.75, 0.25, 0], ["Ge", "2c", 0.25, 0.25, 0.7233]]}}, "values": {"formation_energy_eV_per_atom": -0.698, "energy_above_hull_meV_per_atom": 79, "cohesive_energy_eV_per_atom": 5.45, "band_gap_eV": 0.0, "states_at_fermi_level_per_eV_per_atom": 0.55, "unenhanced_sommerfeld_coefficient_mJ_per_K2_per_mol_of_atoms": 1.29, "density_g_per_cm3": 8.01, "volume_Å3_per_atom": 20.47, "magnetic_order": "none", "formation_energy_with_spin_orbit_eV_per_atom": -0.697, "band_gap_with_spin_orbit_eV": 0.0, "states_at_fermi_level_with_spin_orbit_per_eV_per_atom": 0.55, "dimensions_of_bonding": 3, "is_polar": false, "nearest_neighbours_Å": {"Sc–Ge": 2.83, "Hf–Hf": 2.87}, "neighbours": {"Sc": "5 Ge (1 at 2.83 and 4 at 2.91 Å), 4 Hf at 3.28 Å and 4 Sc at 3.68 Å", "Hf": "4 Hf at 2.87 Å, 4 Ge at 2.89 Å and 4 Sc at 3.28 Å [cuboctahedron]", "Ge": "5 Sc (1 at 2.83 and 4 at 2.91 Å) and 4 Hf at 2.89 Å"}, "lowest_mixture_of_other_formulas": [{"formula": "Sc5Ge3", "space_group": "P6_3/mcm", "share_of_atoms": 0.533, "formation_energy_eV_per_atom": -0.919, "structure_is_from": "the Materials Project"}, {"formula": "Hf2Ge", "space_group": "I4/mcm", "share_of_atoms": 0.4, "formation_energy_eV_per_atom": -0.718, "structure_is_from": "the Materials Project"}, {"formula": "Hf", "share_of_atoms": 0.067}], "energy_above_that_mixture_meV_per_atom": 79}, "notes_on_the_results": {"notes": ["No lower state came from starting with parallel or opposed spins. The first, coarse run had moments, which died in the relaxation."]}, "run_times": {"relaxation_and_ground_state": ["The learned potential PET-MAD, first guess at the structure, which DFT may not use (6 atoms): 16 s on 4 vCPUs (Intel Xeon).", "r²SCAN single point, 11 runs: from 5 s (6 atoms, 288 k-points, light settings) to 48 s (12 atoms, 147 k-points, spin-polarised, light settings) on 4 vCPUs, summing to 3.5 min.", "r²SCAN single point (12 atoms, 144 k-points, spin-polarised, light settings): 13 s on 16 vCPUs (Intel Xeon).", "r²SCAN relaxation, 2 runs (6 atoms, 294 k-points, spin-polarised, 5 steps): 9 to 22 s each on 16 vCPUs (Intel Xeon).", "r²SCAN single point with band energies (6 atoms, 384 k-points, bands at 160 k-points): 9 s on 4 vCPUs (AMD EPYC).", "r²SCAN single point with density of states (6 atoms, 144 k-points, 1,152-point k-mesh for the density of states): 9 s on 4 vCPUs (AMD EPYC).", "r²SCAN+SOC single point with density of states (6 atoms, 144 k-points, 1,152-point k-mesh for the density of states): 17 s on 16 vCPUs (Intel Xeon).", "Together these used 33 vCPU-minutes."]}}